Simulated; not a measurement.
{"formula": "BaCuTe2O7", "space_group": "Ama2", "property": "lattice thermal conductivity", "of": {"temperature_K": 600}, "method": {"name": "the phonons' Boltzmann equation with three-phonon, four-phonon and isotope scattering but none by spins, and wave-like tunnelling between branches, on forces from r²SCAN", "program": "The DFT code, phono3py 4.13 and FourPhonon 1.3, with our own scripts for the force constants", "known_error": "In our test of r²SCAN near 300 K on 7 crystals with such strongly damped phonons, it was typically a factor of 1.4 from the measured value, and mostly too low. None of those was a metal or a magnet, or held hydrogen."}, "notes": ["The conductivity is a mean over directions, for the perfect lattice as it is at 0 K, whether or not that survives to this temperature.", "The force constants were fitted to the forces in 36 randomly displaced supercells, with Born charges found by perturbation theory with PBEsol+U, on the crystal as relaxed in that, with a U of 7 eV on Cu.", "The strongest bonds set the cubic forces' share, which says little of a loosely held atom.", "The carriers' medians are weighted by the heat that each mode carries, and that of the free path needn't be the product of the other two. These medians follow whichever modes still carry the heat, so more scattering can raise them.", "The carriers' speed along a direction is only its part that way, and the figures that name no direction are of the mean.", "Branches are counted from the lowest at each wavevector.", "The phonons' mesh has 378 wavevectors, and a listed mode's share of the heat is that of all its equivalent wavevectors together. The modes nearest Γ also stand for the longer waves that the mesh misses, so their shares, and those of the lowest frequencies, depend on the mesh.", "Tunnelling between branches is in the conductivity, and is left out of the shares of the heat and of the medians.", "The grains' walls are taken to scatter every phonon. The values by axis within one grain have the bulk crystal's tunnelling.", "An element's sites are numbered in the order in which the structure lists them.", "The heat capacity and the diffusivity too are the vibrations' alone.", "Wavevectors q are in the reciprocal axes of the conventional cell. After ≡ comes the shortest equivalent one.", "The values leave out spin–orbit coupling.", "The remaining notes are on the crystal's structure and ground state.", "r²SCAN can choose the wrong magnetic order, or give one to a crystal that really has none."], "caution": "Some of these results are doubtful; see the notes after them.", "structure": {"cell": {"a": 5.492, "b": 15.6, "c": 7.226}, "sites": [["Ba", "4b", 0.25, 0.2094, 0], ["Cu", "4b", 0.25, 0.1317, 0.4908], ["Te", "4b", 0.25, 0.4224, 0.7407], ["Te", "4b", 0.25, 0.4289, 0.2448], ["O", "4a", 0, 0, 0.1331], ["O", "4b", 0.25, 0.3665, 0.4991], ["O", "4b", 0.25, 0.4811, 0.9738], ["O", "8c", 0.0023, 0.3435, 0.8109], ["O", "8c", 0.0073, 0.1449, 0.6879]], "relaxed_in": "r²SCAN", "starting_structure": "a measured one from the Crystallography Open Database"}, "values": {"conductivity_W_per_m_K": 2.3, "conductivity_by_axis_W_per_m_K": {"a": 3.5, "b": 1.0, "c": 2.5}, "isotopically_pure_conductivity_W_per_m_K": 2.3, "conductivity_in_100_nm_grains_W_per_m_K": 2.0, "conductivity_by_axis_within_one_100_nm_grain_W_per_m_K": {"a": 3.0, "b": 0.79, "c": 2.1}, "frequency_below_which_heat_is_carried_in_100_nm_grains_cm-1": {"50%": 59, "90%": 328}, "percent_of_heat_by_the_lowest_three_branches_in_100_nm_grains": 58, "lattice_thermal_diffusivity_mm2_per_s": 0.85, "isochoric_heat_capacity_MJ_per_m3_K": 2.74, "heat_carriers": {"median_free_path_nm": 16, "median_speed_km_per_s": 2.6, "median_lifetime_ps": 5.4, "percent_of_heat_capacity_that_carries_half_the_heat": 0.66}, "heat_carriers_along_the_best_direction": {"median_speed_km_per_s": 2.2, "median_lifetime_ps": 3.9, "percent_of_heat_capacity_that_carries_half_the_heat": 0.9}, "heat_carriers_along_the_worst_direction": {"median_speed_km_per_s": 1.8, "median_lifetime_ps": 12, "percent_of_heat_capacity_that_carries_half_the_heat": 0.09}, "frequency_below_which_heat_is_carried_cm-1": {"50%": 54, "90%": 254}, "percent_of_heat_by_frequency_cm-1": {"0 to 50": 46, "50 to 100": 28, "100 to 150": 9, "150 to 200": 5, "200 to 250": 3, "250 to 300": 1, "300 to 350": 2, "350 to 400": 1, "400 to 450": 1, "over 450": 5}, "percent_of_heat_by_branch": {"1": 19, "2": 24, "3": 23, "4": 4, "5": 1, "6": 0, "7 to 66": 28}, "modes_that_carry_the_most_heat": [{"branch": 3, "at": "q = (0, 0, 1/7)", "equivalent_wavevectors": 2, "frequency_cm-1": 42, "speed_km_per_s": 6.1, "lifetime_ps": 15, "percent_of_heat": 3.8}, {"branch": 3, "at": "q = (1/9, 1/3, 1/7)", "equivalent_wavevectors": 8, "frequency_cm-1": 59, "speed_km_per_s": 5.0, "lifetime_ps": 5.4, "percent_of_heat": 3.0}, {"branch": 3, "at": "q = (0, 1/3, 0)", "equivalent_wavevectors": 2, "frequency_cm-1": 29, "speed_km_per_s": 3.9, "lifetime_ps": 25, "percent_of_heat": 3.0}, {"branch": 3, "at": "q = (0, 1/3, 1/7)", "equivalent_wavevectors": 4, "frequency_cm-1": 47, "speed_km_per_s": 5.5, "lifetime_ps": 7.8, "percent_of_heat": 2.9}, {"branch": 3, "at": "q = (1/9, 0, 1/7)", "equivalent_wavevectors": 4, "frequency_cm-1": 55, "speed_km_per_s": 5.4, "lifetime_ps": 8.0, "percent_of_heat": 2.9}, {"branch": 3, "at": "q = (1/9, 0, 0)", "equivalent_wavevectors": 2, "frequency_cm-1": 42, "speed_km_per_s": 5.8, "lifetime_ps": 11, "percent_of_heat": 2.8}, {"branch": 2, "at": "q = (1/9, 1/3, 1/7)", "equivalent_wavevectors": 8, "frequency_cm-1": 40, "speed_km_per_s": 3.4, "lifetime_ps": 9.5, "percent_of_heat": 2.4}, {"branch": 3, "at": "q = (1/9, 1/3, 0)", "equivalent_wavevectors": 4, "frequency_cm-1": 48, "speed_km_per_s": 5.2, "lifetime_ps": 6.9, "percent_of_heat": 2.3}], "heat_capacity_weighted_anharmonic_linewidth_percent_of_frequency": 4.7, "cubic_forces_at_classical_thermal_displacements_percent_of_harmonic": 21, "four_phonon_percent_of_heat_carrying_phonons_scattering": 14, "tunnelling_percent_of_conductivity": 22}, "ground_state": {"method": "r²SCAN", "program": "dft", "energy_above_hull_meV_per_atom": 0, "magnetic_order": "antiferromagnetic"}, "notes_on_the_results": {"notes": ["The forces are those of the antiferromagnetic state that was calculated, at 0 K. Its spins then have less symmetry than the crystal, so the fit averages the force constants over their domains, and misses the harmonic forces by 0.3%. Heat that the spins carry is left out, and so is their scattering of phonons. That scattering would lower the lattice's part, above all where the spins are disordered. In our test at 300 K, MnF₂, MnO and MnTe, and NiO and Fe₂O₃ with a U, came out at 0.7 to 1.4 times their measured conductivities, but Cr₂O₃ at 3.4 times.", "The conductivity would be 15% higher without four-phonon scattering, and 1% lower in the relaxation-time approximation.", "Our own correction for the longest sound waves, which phono3py's mesh samples poorly, gives 11% of the conductivity.", "Tunnelling isn't calculated again for the mean values without four-phonon scattering, with one isotope of each element and in grains, but is held at 0.51 W/(m K).", "By the fitted force constants, the lowest optical mode at Γ is 61 cm⁻¹, moving the atoms mostly along c, with 61% of its kinetic energy on Te (42% on Te2 and 19% on Te1), 16% on Ba, 13% on O and 10% on Cu; and the lowest mode of the waves that double the cell, at the zone-boundary point q = (0, 0, 1) ≡ (0, 1, 0), is 31 cm⁻¹, moving the atoms mostly along a, with 53% of its kinetic energy on Te (31% on Te1 and 22% on Te2) and 34% on O (16% on O1). Under 40 cm⁻¹ the fit can be off by tens of cm⁻¹, and can hide a weak instability.", "At 600 K its phonons are strongly damped. Heat then also shifts their frequencies, which is left out, and can change the value by a third or more.", "A separate calculation of its harmonic spectrum, by frozen waves, found no imaginary mode at its own wavevectors.", "The remaining notes are on the crystal's structure and ground state.", "Without a U, the gap in r²SCAN of a compound with moments on an open d shell can be several times too narrow."]}, "run_times": {"this_property": ["Drawing of randomly displaced supercells: 4 s on 4 vCPUs (AMD EPYC).", "r²SCAN single point, 40 runs (spin-polarised): from 46 s (132 atoms, 4 k-points) to 5.5 min (220 atoms, 2×2×2 k-mesh) on 16 vCPUs (AMD EPYC), summing to 83 min.", "PBEsol+U single point, 3 runs (44 atoms, spin-polarised): from 18 s (24 k-points) to 36 s (72 k-points) on 16 vCPUs (AMD EPYC), summing to 85 s.", "PBEsol+U search for the lowest filling of the orbitals (44 atoms, 6 k-points, spin-polarised, light settings): 83 s on 4 vCPUs (AMD EPYC).", "PBEsol+U relaxation (44 atoms, 24 k-points, spin-polarised, 7 steps): 59 s on 16 vCPUs (AMD EPYC).", "PBEsol+U single point with band energies, 2 runs (44 atoms, 72 k-points, spin-polarised): 79 s (bands at 44 k-points) and 81 s (bands at 34 k-points) on 16 vCPUs (AMD EPYC).", "PBEsol+U DFPT permittivity and Born charges with their ground state (44 atoms, 24 k-points, 128-point k-mesh for the field's response in a reduced basis, spin-polarised): 28 min on 32 vCPUs (Intel Xeon).", "phono3py and FourPhonon, phonon Boltzmann transport with three-phonon scattering and randomly sampled four-phonon processes, after a fit of force constants to given forces (22 atoms, 378 three-phonon q-points): 5.1 min on 16 vCPUs (Intel Xeon).", "Together these used 40 vCPU-hours."]}}